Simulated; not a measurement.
{"formula": "RaOsF6", "space_group": "R-3m", "property": "effective masses", "method": {"name": "r²SCAN without spin–orbit coupling or phonons, as the bare bands' conductivity masses, averaged over each edge's carriers at 300 K", "program": "The DFT code and BoltzTraP2 26.3.1"}, "notes": ["A carrier's mass is the harmonic mean over directions.", "The distance to the next band is the least at one k-point, among the states within 0.1 eV of the edge.", "A density-of-states mass is that of one band with both spins which would hold as many carriers.", "Spin–orbit coupling on its heavy atoms can change the masses markedly.", "The moments are held in their order, which a real crystal may have lost at 300 K. Another order, even of nearly the same energy, can halve or double a heavy mass.", "Coordinates of k are in the reciprocal axes of the conventional cell.", "The remaining notes are on the crystal's structure and ground state.", "Nearly all the compounds of Ra from which the hull is built are copies of like elements' compounds, so a missing competing phase is likelier than usual.", "With spin–orbit coupling a gap in r²SCAN is usually too narrow, so it needn't be nearer the real one than the gap without.", "The magnetic orders were compared without spin–orbit coupling, which is strong on Os, and can change which is lowest.", "r²SCAN can choose the wrong magnetic order, or give one to a crystal that really has none."], "caution": "Some of these results are doubtful; see the notes after them.", "values": {"electron_mass_mₑ": 22, "electron_masses_by_direction_mₑ": {"in the ab plane": 32, "along c": 13}, "electron_density_of_states_mass_mₑ": 16, "effective_density_of_conduction_states_at_300_K_per_cm3": 1.6e+21, "conduction_bottom_at": "zone-boundary point k = (0.5, 0.5, 0)", "distance_to_the_next_conduction_band_of_its_spin_eV": 0.0, "distance_to_the_conduction_bottom_of_the_other_spin_eV": 2.29, "hole_mass_mₑ": 22, "hole_masses_by_direction_mₑ": {"in the ab plane": 18, "along c": 41}, "hole_density_of_states_mass_mₑ": 16, "effective_density_of_valence_states_at_300_K_per_cm3": 1.6e+21, "valence_top_at": "zone-boundary point k = (0.5, 0, 0.5)", "distance_to_the_next_valence_band_of_its_spin_eV": "over 3", "distance_to_the_valence_top_of_the_other_spin_eV": 0.66}, "structure": {"cell": {"a": 7.683, "c": 7.318}, "sites": [["Ra", "3a", 0, 0, 0], ["Os", "3b", 0, 0, 0.5], ["F", "18h", 0.1184, 0.8816, 0.6568]], "relaxed_in": "r²SCAN", "starting_structure": "a guess, made by putting other elements into another crystal's structure, with its cell estimated from like compounds, by learned potentials and a fit to DFT's volumes"}, "ground_state": {"method": "r²SCAN", "program": "dft", "energy_above_hull_meV_per_atom": 0, "magnetic_order": "ferromagnetic", "kind_of_order_is_decided_in_this_method": false}, "notes_on_the_results": {"notes": ["Holes, whose edge lies at the zone-boundary point k = (0.5, 0, 0.5): 18.2 mₑ in the ab plane and 40.7 along c, with a harmonic mean of 22.3. Their density-of-states mass, that of one band with both spins which would hold as many carriers as all their valleys do, is 15.9 mₑ. At the edge's own wavevector, the next band of its spin lies 4.31 eV lower. Among the states within 0.1 eV of the edge, that vertical distance falls to about 4.02 eV. The other spin's edge lies about 0.66 eV lower.", "The gap of these bands, 0.66 eV, is well under HSE06's, 2.22, so their edges may be other states than the real ones, or have other shapes.", "The remaining notes are on the crystal's structure and ground state.", "The magnetic order is undecided, since the lowest states are too close to rank with confidence.", "The gap depends on the order: in r²SCAN and on the same k-points, another state, with opposed spins and no net moment, has a gap that is 0.07 eV wider.", "Without a U, the gap in r²SCAN of a compound with moments on an open d shell can be several times too narrow.", "By the formula's charges, its Os has four 5d electrons, and in an octahedron spin–orbit coupling usually leaves such an ion with no moment (J = 0). So the real crystal may well have no moments on Os, and no order of them. In our tests K₂OsBr₆ and Ba₂YIrO₆ kept their moments even with the coupling, though both are really non-magnetic (Warzanowski et al., doi:10.1103/PhysRevB.108.125120, 2023; and Hammerath et al., arXiv:1707.06027, 2017)."], "on_the_method": {"known_error": "We have no test on magnets or on bands as narrow as its electrons' and holes', whose masses depend strongly on the functional, and whose real carriers often hop as small polarons."}}, "run_times": {"this_property": ["r²SCAN single point with band energies, 4 runs (8 atoms, 432 k-points, spin-polarised): from 17 s (bands at 57 k-points) to 32 s (bands at 320 k-points) on 16 vCPUs (Intel Xeon), summing to 95 s.", "BoltzTraP2, band interpolation and Boltzmann transport (8 atoms, 3 bands, 82 irreducible k-points): 6 s on 4 vCPUs (AMD EPYC).", "Together these used 26 vCPU-minutes."]}}